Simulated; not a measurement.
{"material": "monolayer HfSe₂ on Hf(0001)", "family": "contacts to monolayer semiconductors", "design": {"channel": "HfSe2", "contact": "Hf", "face": null}, "system": "monolayer HfSe₂ on Hf(0001)", "channel": "HfSe₂", "contact": "Hf", "contact_structure": "hcp", "contact_face": "(0001)", "method": "One unstrained sheet on a slab of the contact, relaxed in r²SCAN+rVV10 by our DFT code, with 0.1 eV of Gaussian smearing, from a structure that the learned potential PET-MAD had chosen and relaxed. The free sheet's HSE06 band edges, with spin–orbit shifts from r²SCAN in VASP, are placed by the electrostatic potential at the sheet's innermost atoms. The values are the cells' weighted mean.", "check_against_measurements": {"summary": "Against published spectra of 18 monolayers on clean conductors (such as those of Bruix et al.), hole barriers were 0.20 eV off (root mean square, and 0.64 at worst), and the change from one channel to another 0.13 eV off, while three monolayer transistors' electron barriers (Xing et al. and Liu et al.) were 0.16 to 0.63 eV under the calculated ones. The change from one contact to another is much less sure: in those spectra it was 0.23 eV off, no better than predicting no change (0.20), and in devices, mostly of thicker flakes that were calculated as one sheet, it was 0.34 eV off against 0.42, a gain that rests on one laboratory's series, with only 5 of 14 large calculated changes measured at half their size or more. One more measured contact gave no result, as its relaxation didn't settle. A later comparison, with one spectrum each of MoSSe, WSSe, PtTe₂, phosphorene, arsenene and PbI₂ (such as that of Sakano et al.), was worse: their hole barriers were 0.38 eV off (0.73 for phosphorene), and a change of channel 0.41 eV, against 0.73 for predicting none. Beyond those, only the dichalcogenides of Mo and W, PtSe₂, InSe and GaSe were compared. The other properties, the metallic compounds and most of the other contacts weren't.", "properties": {"electron barrier": {"bar": "missed, with an error of 0.23 eV in a change of contact in spectra, against 0.20 for predicting no change, though it met the bar in devices and, over all the spectra, for a change of channel", "least_change_taken_as_resolved": "0.45 eV"}, "hole barrier": {"bar": "missed, with an error of 0.23 eV in a change of contact in spectra, against 0.20 for predicting no change, though it met the bar in devices and, over all the spectra, for a change of channel", "least_change_taken_as_resolved": "0.45 eV"}}, "failed": {"a barrier's change between two contacts, against spectra": "an error in a change of 0.23 eV, against a bar of 0.40 and 0.20 for predicting no change, though it beat that against devices"}}, "limits": "This is an ideal, clean and static contact to an undoped sheet, unlike a metal that is evaporated straight onto one. The free sheet's edges are moved rigidly, which leaves out the contact's screening of the gap and the mixing of their states. Barriers read from transistors can be far lower. Only pure Fe, Co and Ni have spin, and no charge density wave is looked for, though a contact's free top layer can relax into one. The sheet can shift one thin slab's work function by up to about 0.3 eV.", "caution": "Some of these results are doubtful; see the notes after them.", "definitions": "The electron barrier is the sheet's conduction edge less the Fermi level, and the hole barrier the Fermi level less its valence edge. The spacing is between the two facing planes of atoms. The work of separation parts the two without letting either relax.", "free_sheet": {"structure": "1T", "lattice_A": [3.754, 3.754], "ionisation_energy_eV": 5.908, "electron_affinity_eV": 4.772}, "values": {"electron_barrier_eV": 0.126, "hole_barrier_eV": 1.01, "work_function_of_slab_underside_eV": 4.494, "vacuum_level_change_on_adding_sheet_eV": 0.242, "rigid_work_of_separation_J_per_m2": 1.748, "spacing_between_outer_planes_A": 2.309}, "cells": [{"contact_thickness": "4 planes", "contact_strains": [0.0208, 0.0208], "area_A2": 36.62, "weight": 0.5, "values": {"electron_barrier_eV": 0.125, "hole_barrier_eV": 1.011, "work_function_of_slab_underside_eV": 4.483, "vacuum_level_change_on_adding_sheet_eV": 0.246, "rigid_work_of_separation_J_per_m2": 1.725, "spacing_between_outer_planes_A": 2.317}, "largest_force_eV_per_A": 0.027, "structure_from_learned_potential": {"cell_A": [[-0.0, 6.503, 0.0], [-5.632, -3.251, 0.0], [0.0, 0.0, 26.944]], "symbols": ["Hf", "Se", "Se", "Hf", "Se", "Se", "Hf", "Se", "Se", "Hf", "Hf", "Hf", "Hf", "Hf", "Hf", "Hf", "Hf", "Hf", "Hf", "Hf", "Hf", "Hf", "Hf", "Hf", "Hf"], "positions_A": [[-4.751, 0.514, 18.413], [-4.671, 2.702, 19.941], [-2.819, 1.628, 16.935], [-0.886, 0.511, 18.414], [-0.959, 2.7, 19.943], [0.936, 1.628, 16.66], [-2.813, 3.863, 18.41], [-2.818, 5.987, 19.944], [-0.937, 4.881, 16.63], [0.026, 3.254, 14.457], [-2.812, 1.622, 14.331], [-0.013, 0.022, 14.454], [-2.822, -1.646, 14.459], [-4.693, -1.626, 11.992], [-1.877, 0.0, 11.992], [-4.693, 1.626, 11.992], [-1.877, 3.252, 11.992], [0.0, 3.252, 9.387], [-2.816, 1.626, 9.387], [0.0, 0.0, 9.387], [-2.816, -1.626, 9.387], [-4.693, -1.626, 7.0], [-1.877, 0.0, 7.0], [-4.693, 1.626, 7.0], [-1.877, 3.252, 7.0]]}, "structure_after_dft": {"cell_A": [[-0.0, 6.503, 0.0], [-5.632, -3.251, 0.0], [0.0, 0.0, 26.944]], "symbols": ["Hf", "Se", "Se", "Hf", "Se", "Se", "Hf", "Se", "Se", "Hf", "Hf", "Hf", "Hf", "Hf", "Hf", "Hf", "Hf", "Hf", "Hf", "Hf", "Hf", "Hf", "Hf", "Hf", "Hf"], "positions_A": [[-4.705, 0.535, 18.389], [-4.686, 2.707, 19.911], [-2.817, 1.633, 16.879], [-0.924, 0.54, 18.388], [-0.949, 2.71, 19.911], [0.939, 1.628, 16.626], [-2.819, 3.815, 18.391], [-2.814, 5.977, 19.912], [-0.939, 4.88, 16.584], [0.056, 3.241, 14.422], [-2.815, 1.623, 14.255], [-0.017, 0.055, 14.421], [-2.853, -1.665, 14.422], [-4.693, -1.626, 11.998], [-1.877, 0.0, 11.998], [-4.693, 1.626, 11.998], [-1.877, 3.252, 11.998], [0.0, 3.252, 9.396], [-2.816, 1.626, 9.396], [0.0, 0.0, 9.396], [-2.816, -1.626, 9.396], [-4.693, -1.626, 7.073], [-1.877, 0.0, 7.073], [-4.693, 1.626, 7.073], [-1.877, 3.252, 7.073]]}}, {"contact_thickness": "5 planes", "contact_strains": [0.0208, 0.0208], "area_A2": 36.62, "weight": 0.5, "values": {"electron_barrier_eV": 0.127, "hole_barrier_eV": 1.01, "work_function_of_slab_underside_eV": 4.505, "vacuum_level_change_on_adding_sheet_eV": 0.237, "rigid_work_of_separation_J_per_m2": 1.772, "spacing_between_outer_planes_A": 2.302}, "largest_force_eV_per_A": 0.016, "structure_from_learned_potential": {"cell_A": [[-0.0, 6.503, 0.0], [-5.632, -3.251, 0.0], [0.0, 0.0, 29.456]], "symbols": ["Hf", "Se", "Se", "Hf", "Se", "Se", "Hf", "Se", "Se", "Hf", "Hf", "Hf", "Hf", "Hf", "Hf", "Hf", "Hf", "Hf", "Hf", "Hf", "Hf", "Hf", "Hf", "Hf", "Hf", "Hf", "Hf", "Hf", "Hf"], "positions_A": [[-3.699, 5.391, 20.925], [-3.774, 7.577, 22.456], [-1.877, 6.505, 19.172], [0.001, 5.489, 20.925], [0.002, 7.614, 22.456], [1.879, 6.506, 19.148], [-1.933, 8.642, 20.927], [-1.856, 10.831, 22.455], [-0.003, 9.757, 19.446], [0.007, 3.247, 16.844], [-2.787, 1.629, 16.975], [-0.004, -0.02, 16.975], [-2.83, -1.603, 16.972], [-4.693, -1.626, 14.49], [-1.877, 0.0, 14.49], [-4.693, 1.626, 14.49], [-1.877, 3.252, 14.49], [0.0, 3.252, 11.957], [-2.816, 1.626, 11.957], [0.0, 0.0, 11.957], [-2.816, -1.626, 11.957], [-4.693, -1.626, 9.397], [-1.877, 0.0, 9.397], [-4.693, 1.626, 9.397], [-1.877, 3.252, 9.397], [0.0, 3.252, 7.0], [-2.816, 1.626, 7.0], [0.0, 0.0, 7.0], [-2.816, -1.626, 7.0]]}, "structure_after_dft": {"cell_A": [[-0.0, 6.503, 0.0], [-5.632, -3.251, 0.0], [0.0, 0.0, 29.456]], "symbols": ["Hf", "Se", "Se", "Hf", "Se", "Se", "Hf", "Se", "Se", "Hf", "Hf", "Hf", "Hf", "Hf", "Hf", "Hf", "Hf", "Hf", "Hf", "Hf", "Hf", "Hf", "Hf", "Hf", "Hf", "Hf", "Hf", "Hf", "Hf"], "positions_A": [[-3.74, 5.411, 20.871], [-3.765, 7.584, 22.396], [-1.877, 6.506, 19.11], [0.002, 5.444, 20.875], [-0.002, 7.604, 22.397], [1.876, 6.506, 19.074], [-1.896, 8.668, 20.873], [-1.868, 10.838, 22.396], [-0.002, 9.762, 19.365], [0.001, 3.248, 16.751], [-2.76, 1.62, 16.925], [-0.034, -0.041, 16.925], [-2.837, -1.574, 16.924], [-4.693, -1.626, 14.469], [-1.877, 0.0, 14.469], [-4.693, 1.626, 14.469], [-1.877, 3.252, 14.469], [0.0, 3.252, 11.984], [-2.816, 1.626, 11.984], [0.0, 0.0, 11.984], [-2.816, -1.626, 11.984], [-4.693, -1.626, 9.443], [-1.877, 0.0, 9.443], [-4.693, 1.626, 9.443], [-1.877, 3.252, 9.443], [0.0, 3.252, 7.11], [-2.816, 1.626, 7.11], [0.0, 0.0, 7.11], [-2.816, -1.626, 7.11]]}}], "notes_on_the_results": {"notes": ["in the slab's own method the sheet's conduction edge lies at −0.04 eV from the Fermi level, so with 0.1 eV of smearing electrons enter that band and hold the Fermi level there; the electron barrier uses HSE06's edge with its spin–orbit shift, which lies at +0.17 eV from that one", "the sheet is chemically bound, by over 1 J/m², so mixed states may lie in its gap, and the barriers only say where the free sheet's edges would lie"]}, "run_times": ["starting structure from the learned potential PET-MAD, 2 runs (25 to 29 atoms): 17 to 21 s each on 16 vCPUs (Intel Xeon).", "r²SCAN+rVV10 relaxation in our DFT code, 2 runs (25 to 29 atoms): 270 to 334 s each on 16 vCPUs (Intel Xeon).", "r²SCAN+rVV10 single point in our DFT code, 2 runs (25 to 29 atoms): 137 to 188 s each on 16 vCPUs (Intel Xeon).", "r²SCAN+rVV10 single points on the whole and its two parts in our DFT code, 2 runs (25 to 29 atoms): 88 to 193 s each on 16 vCPUs (AMD EPYC)."]}